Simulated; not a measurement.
{"formula": "CaZrPt2", "space_group": "P4/mmm", "property": "relaxed structure and formation energy", "method": {"name": "r²SCAN", "program": "our DFT code", "known_error": "On alloys and other crystals with few anions or none in our tests, it missed measured formation enthalpies by 0.05 eV per atom and volumes by 1.5% on average. Its competing phases and elements may have used any of our builds. Put on one zero, their energies agreed within 0.13 meV per atom in nine of ten, but about one magnetic run in fifty ended in another state."}, "notes": ["A learned potential took the relaxation's first steps, and DFT finished it. No distortion of lower symmetry was looked for, except any that an order of spins or orbitals brings, so the crystal may be unstable against one.", "The values with spin–orbit coupling rest on a further run, with no atom moved. All the others leave it out. In our tests on six compounds, our DFT code and VASP differed by 0.01 eV per atom on average in the coupling's effect on the formation energy.", "The hull is built from a list of measured and predicted phases of these elements, in the same method. Most of those were relaxed by a learned potential and then loosely by DFT, which in a few left the potential's cell as it was.", "In our tests the cohesive energies of 22 transition metals missed by 0.4 eV per atom on average, and a compound carries its elements' errors in proportion.", "The states at the Fermi level are averaged over about 0.1 eV.", "The formation energy is relative to fcc Ca, ω-Zr (lower in r²SCAN than its usual form) and fcc Pt."], "values": {"formation_energy_eV_per_atom": -1.057, "energy_above_hull_meV_per_atom": 31, "cohesive_energy_eV_per_atom": 5.84, "band_gap_eV": 0.0, "states_at_fermi_level_per_eV_per_atom": 0.57, "unenhanced_sommerfeld_coefficient_mJ_per_K2_per_mol_of_atoms": 1.34, "density_g_per_cm3": 10.64, "volume_Å3_per_atom": 20.34, "magnetic_order": "none", "formation_energy_with_spin_orbit_eV_per_atom": -1.026, "band_gap_with_spin_orbit_eV": 0.0, "states_at_fermi_level_with_spin_orbit_per_eV_per_atom": 0.59, "dimensions_of_bonding": 3, "is_polar": false, "nearest_neighbours_Å": {"Zr–Pt": 2.81, "Ca–Pt": 3.18}, "neighbours": {"Ca": "8 Pt at 3.18 Å, 4 Ca at 3.37 Å and 2 Zr at 3.57 Å", "Zr": "8 Pt at 2.81 Å, 4 Zr at 3.37 Å and 2 Ca at 3.57 Å", "Pt": "4 Zr at 2.81 Å, 5 Pt (1 at 2.96 and 4 at 3.37 Å) and 4 Ca at 3.18 Å"}, "lowest_mixture_of_other_formulas": [{"formula": "CaPt", "space_group": "P6_3/mmc", "share_of_atoms": 0.5, "formation_energy_eV_per_atom": -0.971, "structure_is_by_analogy": true}, {"formula": "ZrPt", "space_group": "Cmcm", "share_of_atoms": 0.5, "formation_energy_eV_per_atom": -1.207, "structure_is_from": "the Materials Project"}], "energy_above_that_mixture_meV_per_atom": 31}, "structure": {"cell": {"a": 3.373, "c": 7.149}, "sites": [["Ca", "1a", 0, 0, 0], ["Zr", "1b", 0, 0, 0.5], ["Pt", "2h", 0.5, 0.5, 0.2931]], "relaxed_in": "r²SCAN", "before_relaxation": {"source": "a calculated one from the Alexandria database", "space_group": "P4/mmm", "cell": {"a": 3.375, "c": 7.262}, "sites": [["Ca", "1a", 0, 0, 0], ["Zr", "1b", 0, 0, 0.5], ["Pt", "2h", 0.5, 0.5, 0.2919]]}}, "notes_on_the_results": {"notes": ["Another structure of this formula, one built by analogy with a form of MgZrPt₂, in space group Fm-3m, lies 128 meV per atom above the crystal.", "No lower state came from starting with parallel or opposed spins."]}, "run_times": {"relaxation_and_ground_state": ["The learned potential PET-MAD, first guess at the structure, which DFT may not use (4 atoms): 11 s on 4 vCPUs (Intel Xeon).", "Our DFT code, r²SCAN single point, 11 runs: from 6 s (4 atoms, 384 k-points, light settings) to 17 s (8 atoms, 192 k-points, spin-polarised, light settings) on 4 vCPUs (AMD EPYC), summing to 1.9 min.", "Our DFT code, r²SCAN relaxation (4 atoms, 486 k-points, 5 steps): 11 s on 4 vCPUs (AMD EPYC).", "Our DFT code, r²SCAN relaxation (4 atoms, 2,700 k-points, 5 steps): 12 s on 16 vCPUs (AMD EPYC).", "Our DFT code, r²SCAN single point with band energies (4 atoms, 512 k-points, bands at 234 k-points): 15 s on 4 vCPUs (AMD EPYC).", "Our DFT code, r²SCAN single point with density of states (4 atoms, 1,728 k-points): 18 s on 4 vCPUs (AMD EPYC).", "Our DFT code, r²SCAN+SOC single point with density of states (4 atoms, 1,728 k-points): 17 s on 16 vCPUs (AMD EPYC).", "Together these used 19 vCPU-minutes."]}}